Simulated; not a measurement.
{"formula": "LiLuPtPb", "space_group": "F-43m", "property": "relaxed structure and formation energy", "method": {"name": "r²SCAN", "program": "our DFT code", "known_error": "On alloys and other crystals with few anions or none in our tests, it missed measured formation enthalpies by 0.05 eV per atom and volumes by 1.5% on average. Its competing phases and elements may have used any of our builds. Put on one zero, their energies agreed within 0.13 meV per atom in nine of ten, but about one magnetic run in fifty ended in another state."}, "notes": ["A learned potential took the relaxation's first steps, and DFT finished it. No distortion of lower symmetry was looked for, except any that an order of spins or orbitals brings, so the crystal may be unstable against one.", "The hull is built from a list of measured and predicted phases of these elements, in the same method. Most of those were relaxed by a learned potential and then loosely by DFT, which in a few left the potential's cell as it was.", "In our tests the cohesive energies of 22 transition metals missed by 0.4 eV per atom on average, and a compound carries its elements' errors in proportion.", "Without spin–orbit coupling, which lowers free atoms of Tl, Pb, Bi and Po, the cohesive energy is too high.", "Our list of phases has no other structure of this formula, so none was compared."], "caution": "Some of these results are doubtful; see the notes after them.", "values": {"formation_energy_eV_per_atom": -0.798, "energy_above_hull_meV_per_atom": 52, "cohesive_energy_eV_per_atom": 4.4, "band_gap_eV": 0.0, "states_at_fermi_level_per_eV_per_atom": 0.005, "unenhanced_sommerfeld_coefficient_mJ_per_K2_per_mol_of_atoms": 0.011, "density_g_per_cm3": 12.83, "volume_Å3_per_atom": 18.9, "magnetic_order": "none", "formation_energy_with_spin_orbit_eV_per_atom": -0.784, "band_gap_with_spin_orbit_eV": 0.0, "states_at_fermi_level_with_spin_orbit_per_eV_per_atom": 0.004, "dimensions_of_bonding": 3, "is_polar": false, "nearest_neighbours_Å": {"Li–Lu": 2.91, "Li–Pb": 2.91, "Lu–Pt": 2.91}, "neighbours": {"Li": "4 Lu at 2.91 Å, 4 Pb at 2.91 Å and 6 Pt at 3.36 Å", "Lu": "4 Pt at 2.91 Å, 4 Li at 2.91 Å and 6 Pb at 3.36 Å", "Pt": "4 Lu at 2.91 Å, 4 Pb at 2.91 Å and 6 Li at 3.36 Å", "Pb": "4 Li at 2.91 Å, 4 Pt at 2.91 Å and 6 Lu at 3.36 Å"}, "lowest_mixture_of_other_formulas": [{"formula": "LiPb", "space_group": "Pm-3m", "share_of_atoms": 0.5, "formation_energy_eV_per_atom": -0.319, "structure_is_from": "the Materials Project"}, {"formula": "LuPt", "space_group": "Pnma", "share_of_atoms": 0.5, "formation_energy_eV_per_atom": -1.38, "structure_is_from": "the Materials Project"}], "energy_above_that_mixture_meV_per_atom": 52}, "structure": {"cell": {"a": 6.712}, "sites": [["Li", "4a", 0, 0, 0], ["Lu", "4c", 0.25, 0.25, 0.25], ["Pt", "4b", 0.5, 0.5, 0.5], ["Pb", "4d", 0.75, 0.75, 0.75]], "relaxed_in": "r²SCAN", "before_relaxation": {"source": "a calculated one from the Open Quantum Materials Database", "space_group": "F-43m", "cell": {"a": 6.753}, "sites": [["Li", "4a", 0, 0, 0], ["Lu", "4c", 0.25, 0.25, 0.25], ["Pt", "4b", 0.5, 0.5, 0.5], ["Pb", "4d", 0.75, 0.75, 0.75]]}}, "notes_on_the_results": {"notes": ["The values with spin–orbit coupling rest on a further run, with no atom moved. All the others leave it out. In our tests on six compounds, our DFT code and VASP differed by 0.01 eV per atom on average in the coupling's effect on the formation energy. The states vary steeply with energy near the Fermi level, so their average can be far from the density at that level itself.", "The states at the Fermi level are averaged over about 0.1 eV. The mesh of k-points doesn't resolve so few, so they and the Sommerfeld coefficient are only rough.", "The formation energy is relative to bcc Li, hcp Lu (ferromagnetic in r²SCAN, unlike the real metal; the moments lower that metal by about 25 meV per Lu atom), fcc Pt and fcc Pb.", "No lower state came from starting with parallel spins.", "Any gap is under 0.05 eV, as the valence and conduction bands touch or nearly do.", "With spin–orbit coupling any gap is at most 0.05 eV.", "Its bands, in r²SCAN, touch or overlap only slightly, and that functional can close a real gap."]}, "run_times": {"relaxation_and_ground_state": ["The learned potential PET-MAD, first guess at the structure, which DFT may not use (4 atoms): 13 s on 4 vCPUs (Intel Xeon).", "Our DFT code, r²SCAN single point, 4 runs (4 atoms): from 7 s (5×5×5 k-mesh, spin-polarised) to 9 s (432 k-points, spin-polarised, light settings) on 4 vCPUs (Intel Xeon), summing to 30 s.", "Our DFT code, r²SCAN relaxation, 2 runs (4 atoms, 4 steps): 12 s (8×8×8 k-mesh) and 22 s (14×14×14 k-mesh) on 4 vCPUs (Intel Xeon).", "Our DFT code, r²SCAN single point with band energies, 4 runs (4 atoms, 9×9×9 k-mesh): from 6 s (bands at 9 k-points) to 18 s (bands at 333 k-points) on 4 vCPUs (Intel Xeon), summing to 41 s.", "Our DFT code, r²SCAN single point with density of states (4 atoms, 12×12×12 k-mesh): 35 s on 4 vCPUs (Intel Xeon).", "Our DFT code, r²SCAN+SOC single point with density of states (4 atoms, 12×12×12 k-mesh): 42 s on 16 vCPUs (Intel Xeon).", "Our DFT code, r²SCAN+SOC single point with band energies (4 atoms, 12×12×12 k-mesh, bands at 8 k-points): 26 s on 4 vCPUs (Intel Xeon).", "Together these used 23 vCPU-minutes."]}}